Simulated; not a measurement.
{"formula": "BiInSe2", "space_group": "R3m", "property": "lattice thermal conductivity", "of": {"temperature_K": 600}, "method": {"name": "the phonons' Boltzmann equation with three-phonon, four-phonon and isotope scattering, and wave-like tunnelling between branches, on forces from r²SCAN+rVV10", "program": "The DFT code, phono3py 4.13 and FourPhonon 1.3, with our own scripts for the force constants", "known_error": "In our tests near 300 K, some in PBEsol, crystals that were too anharmonic for this method or had imaginary modes came out at 0.3 to 4 times the measured value."}, "notes": ["The crystal is taken as perfectly ordered, and any mixing of its elements on one kind of site, as in a solid solution, would usually lower the conductivity, and greatly if their masses differ widely.", "An element's sites are numbered in the order in which the structure lists them.", "Wavevectors q are in the reciprocal axes of the conventional cell.", "The vibrations are calculated without spin–orbit coupling, which can shift them with such heavy atoms.", "The remaining notes are on the crystal's structure and ground state.", "The ground state's two gaps alone don't show whether spin–orbit coupling has inverted the bands.", "Without spin–orbit coupling, the gap in r²SCAN+rVV10 of a compound of Pb, Bi or Po can be far wider than the real one, as it is in PbTe and Bi₂Te₃.", "With spin–orbit coupling a gap in r²SCAN+rVV10 is usually too narrow, unless the bands are inverted, so it needn't be nearer the real one than the gap without."], "caution": "Some of these results are doubtful; see the notes after them.", "structure": {"cell": {"a": 4.157, "c": 23.44}, "sites": [["Bi", "3a", 0, 0, 0], ["In", "3a", 0, 0, 0.1759], ["Se", "3a", 0, 0, 0.4023], ["Se", "3a", 0, 0, 0.5879]], "relaxed_in": "r²SCAN+rVV10", "starting_structure": "a calculated one from the Alexandria database"}, "values": {"conductivity_W_per_m_K": null}, "ground_state": {"method": "r²SCAN+rVV10", "program": "dft", "energy_above_hull_meV_per_atom": 115, "magnetic_order": "none"}, "notes_on_the_results": {"notes": ["The conductivity isn't settled, since in displacements as large as thermal motion's at 600 K the cubic forces are 35.7% of the harmonic ones, and we trust force constants of the lattice at rest only up to 30%. The fitted force constants give no imaginary phonon.", "Its phonons' widths are on average 13.6% of their frequencies, where we trust this perturbation theory only up to 8%. The solution itself came to 0.56 W/(m K), as a mean over directions. That and the figures below may be far off, and count as no values. In our tests, crystals that were too anharmonic mostly came out at 0.4 to 0.9 times their measured conductivities, but CuI at 4 times. The force constants were fitted to the forces in 150 randomly displaced supercells, with Born charges found by perturbation theory with r²SCAN.", "By direction, the solution came to 0.67 W/(m K) in the plane of a and b, and 0.34 along c.", "The heat capacity is 1.41 MJ/(m³ K). In displacements as large as classical thermal motion's, the cubic forces are 36% of the harmonic ones. The strongest bonds set that figure, which says little of a loosely held atom. Over all the modes, most of which carry little heat, the phonons' widths are on average 13.6% of their frequencies. Four-phonon collisions make 19% of the scattering of those that carry the heat.", "Half of the heat is carried by phonons below 27 cm⁻¹, and nine tenths below 74, in a spectrum that reaches 169. Half is carried by free paths of over 5.9 nm, in modes that hold 1.4% of the heat capacity. Half is carried by phonons that are faster than 1.3 km/s, and half by those that live longer than 4.4 ps. These medians follow whichever modes still carry the heat, so more scattering can raise them.", "By frequency, in steps of 20 cm⁻¹ from zero, the shares of the heat are 35, 41, 10, 4, 3 and 4%, with 2% above 120. By branch, counted from the lowest at each wavevector, the first 6 carry 21, 37, 27, 1, 5 and 1%, and the other 6 together 9%.", "These are the 8 modes with the largest shares of the heat on this mesh of 3,969 wavevectors, each with its number of equivalent wavevectors, its frequency, speed and lifetime, and their joint share: branch 3 at q = (1/21, 0, 0), ×6, 13 cm⁻¹, 2.9 km/s, 31 ps, 6.3%; branch 2 at q = (1/21, 0, 0), ×6, 6 cm⁻¹, 1.4 km/s, 90 ps, 4.2%; branch 3 at q = (1/21, 1/21, 0), ×6, 22 cm⁻¹, 2.7 km/s, 15 ps, 2.1%; branch 1 at q = (1/21, 0, 0), ×6, 6 cm⁻¹, 1.4 km/s, 44 ps, 2.0%; branch 2 at q = (1/21, 0, 1/3), ×6, 10 cm⁻¹, 1.5 km/s, 37 ps, 1.9%; branch 2 at q = (0, 1/21, 1/3), ×6, 10 cm⁻¹, 1.5 km/s, 35 ps, 1.7%; branch 3 at q = (1/21, 1/21, 1/3), ×12, 24 cm⁻¹, 2.4 km/s, 6.9 ps, 1.4%; branch 1 at q = (0, 1/21, 1/3), ×6, 8 cm⁻¹, 1.3 km/s, 38 ps, 1.4%. The modes nearest Γ also stand for the longer waves that the mesh misses, so their shares, and those of the lowest frequencies, depend on the mesh. The four-phonon rates are sampled at random, so the lifetime and share of a mode that is scattered mostly that way can be far off.", "It would be 18% higher without four-phonon scattering, the same with one isotope of each element, and 1% lower by relaxation times, which treat every collision as resisting the flow. Tunnelling between modes gives 31% of it, or 0.18 W/(m K), which is left out of the shares of the heat above. Our own correction for the longest sound waves, which phono3py's mesh samples poorly, gives 6% of the conductivity. In grains of 100 nm, whose walls scatter every phonon, it is 0.50 W/(m K), or 89% as much. That includes 0.18 W/(m K) of tunnelling, which was calculated again with the walls' scattering added to the modes' widths. Of the heat in those grains, tunnelling aside, half is carried below 30 cm⁻¹ and nine tenths below 88, and the lowest three branches carry 82%. With tunnelling, the conductivity within such a grain is 0.60 W/(m K) along a, 0.60 along b and 0.31 along c. Tunnelling isn't calculated again for the mean values without four-phonon scattering and with one isotope of each element, but is held at 0.18 W/(m K).", "By the fitted force constants, the lowest optical mode at Γ is 49 cm⁻¹, moving the atoms mostly perpendicular to c, with 65% of its kinetic energy on In and 32% on Bi; and the lowest mode of the waves that double the cell, at q = (0, 0, 3/2), is 18 cm⁻¹, moving the atoms mostly perpendicular to c, with 51% of its kinetic energy on Bi, 29% on Se (15% on Se1 and 14% on Se2) and 20% on In. Under 40 cm⁻¹ the fit can be off by tens of cm⁻¹, and can hide a weak instability. A mode can be low because its atoms are heavy, so these shares needn't show which atom is held most loosely.", "At 600 K its phonons are strongly damped. Heat then also shifts their frequencies, which is left out, and can change the value by a third or more.", "A separate calculation of its harmonic spectrum, by frozen waves, found no imaginary mode at its own wavevectors.", "The remaining notes are on the crystal's structure and ground state.", "Another structure of this formula, one built by analogy with a form of TlBiSe₂, in space group R-3m, lies 26 meV per atom below the crystal."]}, "run_times": {"this_property": ["Drawing of randomly displaced supercells: 1 s on 4 vCPUs (AMD EPYC).", "r²SCAN+rVV10 single point, 72 runs: from 9 s (32 atoms, 6 k-points) to 30 s (32 atoms, 24 k-points) on 16 vCPUs (AMD EPYC), summing to 16 min.", "r²SCAN+rVV10 single point, 82 runs: from 11 s (16 atoms, 2×2×2 k-mesh) to 33 s (24 atoms, 9 k-points) on 4 vCPUs (AMD EPYC), summing to 31 min.", "r²SCAN DFPT permittivity and Born charges with their ground state (4 atoms, 392 k-points, further k-points of its own for the field's response): 32 s on 16 vCPUs (AMD EPYC).", "phono3py and FourPhonon, phonon Boltzmann transport with three-phonon scattering and randomly sampled four-phonon processes, after a fit of force constants to given forces (4 atoms, 3,969 three-phonon q-points): 5.8 min on 16 vCPUs (AMD EPYC).", "Together these used 8.1 vCPU-hours."]}}